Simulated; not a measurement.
{"formula": "Cs2ThCl6", "space_group": "P-3m1", "property": "electronic permittivity and Born charges", "method": {"name": "HSE06 perturbation theory, with the ions held, on the structure from r²SCAN+rVV10", "program": "dft", "known_error": "In our tests of HSE06 on 19 crystals without moments, the electronic permittivity was typically 2% from the measured one, and at worst 35% too low."}, "notes": ["The indices and the reflectance, at normal incidence, hold well below the gap and above the vibrations, and the polarisability is by Clausius and Mossotti's relation. A single permittivity is a mean over directions, and the single index and the reflectance follow from the mean electronic permittivity. The principal indices are listed lowest first, and the birefringence is their spread.", "Tensors have x along a and y in the plane of a and b, and a Born tensor is that of the atom at its site's listed position, with a row for each direction of the field.", "The structure's stability wasn't tested in HSE06.", "The values leave out spin–orbit coupling.", "The remaining notes are on the crystal's structure and ground state.", "A real form can lie above another if it is made at high pressure or temperature. DFT can also misrank two forms, as r²SCAN puts rutile above anatase, and hcp Co above bcc.", "The gap of a halide in r²SCAN+rVV10 is typically 25 to 35% too narrow, by our tests."], "caution": "The crystal's structure or ground state is in some doubt; see the notes after the results.", "values": {"electronic_permittivity": 2.78, "refractive_index": 1.67, "principal_refractive_indices": [1.654, 1.675, 1.675], "birefringence": 0.021, "reflectance_below_the_gap": 0.063, "electronic_polarisability_Å3_per_formula_unit": 26.2, "electronic_permittivity_tensor": [[2.8, 0, 0], [0, 2.8, 0], [0, 0, 2.74]], "born_charges_e": [{"site": "Cs", "mean": 1.38}, {"site": "Th", "mean": 4.39, "tensor": [[4.56, 0, 0], [0, 4.56, 0], [0, 0, 4.05]]}, {"site": "Cl", "mean": -1.19, "tensor": [[-1.44, 0.38, 0.55], [0.38, -1.0, -0.32], [0.52, -0.3, -1.13]]}]}, "structure": {"cell": {"a": 7.541, "c": 5.972}, "sites": [["Cs", "2d", "1/3", "2/3", 0.2624], ["Th", "1a", 0, 0, 0], ["Cl", "6i", 0.1718, 0.8282, 0.754]], "relaxed_in": "r²SCAN+rVV10", "starting_structure": "a measured one from the Crystallography Open Database"}, "ground_state": {"method": "r²SCAN+rVV10", "program": "dft", "energy_above_hull_meV_per_atom": 14, "magnetic_order": "none"}, "notes_on_the_results": {"notes": ["The remaining notes are on the crystal's structure and ground state.", "The crystal lies 14 meV per atom above another structure of this formula, one from our own calculations in space group C2/c."]}, "run_times": {"this_property": ["HSE06 single point (9 atoms, 9 k-points): 7 s on 16 vCPUs (AMD EPYC).", "HSE06 DFPT permittivity and Born charges with their ground state (9 atoms, 9 k-points, further k-points of its own for the field's response): 28 s on 16 vCPUs (AMD EPYC).", "Together these used 9.3 vCPU-minutes."]}}